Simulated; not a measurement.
{"formula": "Ba3ScHf2O9", "space_group": "P-3m1", "property": "magnetic ground state among collinear orders", "method": {"name": "r²SCAN", "program": "dft", "known_error": "On oxides and halides that come out as metals without a U in our tests, it told rightly whether a magnet has a net moment or is an antiferromagnet in 25 of 44, and gave moments to 32 of 38 that have no magnetic order. Its competing phases and elements may have used any of our builds. Put on one zero, their energies agreed within 0.13 meV per atom in nine of ten, but about one magnetic run in fifty ended in another state."}, "notes": ["The moments are spins alone, and a site's is that within a sphere whose radius is about 0.4 of its atom's shortest bond.", "A label such as O1 counts that element's sites, in the structure's order.", "The values with spin–orbit coupling rest on a further run, with no atom moved and the spins started along c. All the others leave it out.", "r²SCAN can give a metal moments that are too large, or that the real one lacks, and can choose the wrong order."], "caution": "Some of these results are doubtful; see the notes after them.", "values": {"magnetic_order": "ferromagnetic", "kind_of_order_is_decided_in_this_method": false, "net_moment_μB_per_formula_unit": 1.0, "magnetisation_T": 0.053, "site_moments_μB": {"O1": 0.08, "O2": 0.14}, "spin_polarisation_at_fermi_level_percent": -93, "whole_band_gap_of_the_insulating_spin_eV": 4.62, "with_spin_orbit": {"net_spin_moment_μB_per_formula_unit": 0.99}, "without_it_on_the_same_k_points": {"net_spin_moment_μB_per_formula_unit": 1.0}, "list_of_orders": [{"order": "parallel spins", "energy_meV_per_magnetic_atom": 0}, {"order": "no moments", "energy_meV_per_magnetic_atom": 3.8}]}, "structure": {"cell": {"a": 5.911, "c": 7.249}, "sites": [["Ba", "1a", 0, 0, 0], ["Ba", "2d", "1/3", "2/3", 0.3374], ["Sc", "1b", 0, 0, 0.5], ["Hf", "2d", "1/3", "2/3", 0.8321], ["O", "3e", 0.5, 0, 0], ["O", "6i", 0.1679, 0.8321, 0.6685]], "relaxed_in": "r²SCAN", "starting_structure": "a calculated one from the Alexandria database"}, "ground_state": {"method": "r²SCAN", "program": "dft", "energy_above_hull_meV_per_atom": 32}, "notes_on_the_results": {"notes": ["By their coarse meshes of k-points, the list's energies can be several meV off.", "The polarisation is averaged over about 0.1 eV, and is negative since it favours the minority spin.", "The magnetic order is undecided, since the lowest states are too close to rank with confidence. One of them has no moments, and the values are for another.", "No state is clearly lower than this one, of those found from seven collinear starts. The list's distances and energies, per O, are from rougher runs with fewer k-points, on the structure relaxed from parallel spins. With the two compared states relaxed and with the full k-points, the best other state lies 3.3 meV per O higher. One rougher run, whose opposed spins are slight within the atomic spheres, ended 2.8 meV per O above parallel spins, and isn't counted among the other states.", "The ground state's Fermi level lies about 0.2 eV below a gap of about 4.3 eV, with 1 hole between them for every 15 atoms. It is a half-metal, with its gap in the majority spin. The polarisation's average reaches an edge of that gap, so the polarisation isn't a half-metal's 100% in the other spin, and the crystal may only be near one. The crystal's carriers and moments are those of holes in its anions' p bands. A functional without exact exchange spreads such holes too far, and so can a hybrid on the same symmetric structure. A real crystal would probably trap them, on single anions or in bonds between two, and not be a magnetic metal."]}}